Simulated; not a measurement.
{"material": "BaZr₀.₅Sn₀.₅O₃/SrZr₀.₇₅Hf₀.₂₅O₃ on LaInO₃(001)", "family": "junctions of perovskite oxides", "design": {"substrate": "LaInO3", "face": "001", "first": "BaZr0.5Sn0.5O3", "second": "SrZr0.75Hf0.25O3"}, "junction": "BaZr₀.₅Sn₀.₅O₃/SrZr₀.₇₅Hf₀.₂₅O₃ on LaInO₃(001)", "structure": "perovskite", "substrate": "LaInO₃", "face": "(001)", "method": {"program": "dft", "version": "0.2.0 for most permittivities and relaxations of superlattices", "settings": "PAW at 520 eV. Each layer is relaxed in r²SCAN as a strained bulk crystal. Its band edges are those of a dielectric-dependent hybrid, which is PBE0 with its share of exact exchange set once to the inverse of the layer's electronic permittivity in r²SCAN. r²SCAN adds the shifts from a finer k-mesh and from spin–orbit coupling. The potentials at the atoms of an r²SCAN superlattice line up the two layers, whose middles are held while the interfaces relax, and the barriers are the mean of its two interfaces'."}, "check_against_measurements": {"summary": "The barrier for holes was compared with five measured junctions (Schafranek et al., 2011; Treske et al., 2015; Baniecki et al., 2017; Kim et al., 2019; Hoffmann et al., 2026), which are too few for a verdict. Two of the five are photoemission values that their authors think 0.3 and 0.4 eV too small, and two more junctions were left out since laboratories disagree. Its mean error was 0.58 eV in a value, more than the measured values' mean size of 0.34 eV, and 0.43 eV in a change between two junctions, which beats predicting no change (0.73 eV) only through one of the five. Two barriers calculated as 1.1 eV were measured as 0.16 and 0.30 eV, and one calculated as −0.54 eV as 0.15 eV. HSE06, which hadn't been chosen beforehand, did better on the same five, with 0.37 eV in a value and 0.16 eV in a change. The barrier for electrons did worse than predicting no change, with a mean error of 1.2 eV on six junctions, whose values were derived from valence offsets and gaps, or from tunnelling fits that their authors call underestimates (Kim et al., 2017 and 2019; Cho et al., 2021). Alloys and the gaps are unchecked.", "properties": {"barrier for holes": {"bar": "missed, with too few cases, an error in a change of 0.43 eV, against a bar of 0.35 and 0.73 for predicting no change, and an error in a value of 0.58 eV, against a bar of 0.17", "least_change_taken_as_resolved": "0.75 eV"}}, "failed": {"barrier for electrons": "an error in a change of 0.83 eV, against a bar of 0.13 and 0.27 for predicting no change"}}, "warnings": "An alloy is one small ordered cell, the interfaces are undoped, and the atoms don't vibrate. Whether a layer could be grown, or would relax its strain, separate or take another structure, is untested. Each bulk layer keeps a centre of inversion, so a ferroelectric is calculated unpolarised. The superlattice's free planes can polarise. In five junctions with a titanate, barring their moves in the plane changed the r²SCAN line-up by up to 0.05 eV. Relaxed in the DFT code's r²SCAN, eleven alloys' lattice constants lay from 0.1% below to 0.8% above the interpolated ones, so an alloy's strains can be out by that much. Two B cations in equal amounts are in rock-salt order, whose gap may be far from a random alloy's. The layers share an AO plane at one interface and a BO₂ plane at the other, and the barriers are the mean of the two. Those planes leave no charge even where the cations' valences differ, so any electron gas is left out.", "definitions": "The barrier for electrons is the second layer's conduction edge less the first's, and that for holes is the first's valence edge less the second's. Of the four methods, the last is the result, and the only one that the check against measurements speaks of. The substrate only sets the lattice in the plane. Strain is positive under tension, against a lattice that in an alloy is interpolated linearly between calculated ones.", "barriers_from_the_first_layer_into_the_second_eV": {"r²SCAN": {"electrons": -0.609, "holes": 0.026}, "HSE06": {"electrons": -0.602, "holes": -0.027}, "dielectric-dependent hybrid": {"electrons": -0.582, "holes": 0.007}, "that hybrid with spin–orbit coupling": {"electrons": -0.597, "holes": 0.01}}, "calculated_alignment": "between straddling and staggered, as one barrier is under 0.1 eV", "layers": [{"material": "BaZr₀.₅Sn₀.₅O₃", "is_an_ordered_model_of_an_alloy": true, "strains_along_the_cell_vectors_in_the_plane_percent": [-0.95, -0.95], "principal_strains_in_the_plane_percent": [-0.95, -0.95], "strain_along_the_growth_percent": 0.5, "mean_bonds_A": {"Zr–O": 2.087, "Sn–O": 2.062}, "mean_B_O_B_angles_degrees": {"in the plane": 179.9, "across the plane": 179.9}, "electronic_permittivity_r2scan": 4.27, "share_of_exact_exchange": 0.234, "orbitals_of_the_edges_r2scan": {"valence": {"O 2p": 1.0}, "conduction": {"O 2s": 0.174, "O 2p": 0.116, "Zr 5s": 0.008, "Zr 4d": 0.288, "Sn 5s": 0.407, "Ba 5p": 0.006}}, "gap_eV": {"r²SCAN": 4.928, "HSE06": 5.999, "dielectric-dependent hybrid": 6.594, "that hybrid with spin–orbit coupling": 6.595}, "structure_before_relaxing_A": {"symbols": ["O", "O", "O", "O", "O", "O", "O", "O", "O", "O", "O", "O", "Zr", "Sn", "Sn", "Zr", "Ba", "Ba", "Ba", "Ba"], "cell": [[5.839, 0.0, 0.0], [0.0, 5.839, 0.0], [0.0, 0.0, 8.383877]], "positions": [[1.313775, 1.605725, -0.209617], [4.233275, 1.313775, 0.209617], [1.605725, 4.525225, -0.209617], [4.525225, 4.233275, 0.209617], [0.291922, 0.0, 2.095969], [2.627578, 2.9195, 2.095969], [1.313775, 1.605725, 4.401555], [4.233275, 1.313775, 3.982322], [1.605725, 4.525225, 4.401555], [4.525225, 4.233275, 3.982322], [-0.291922, 0.0, 6.287908], [3.211422, 2.9195, 6.287908], [0.0, 0.0, 0.0], [2.9195, 2.9195, 0.0], [0.0, 0.0, 4.191939], [2.9195, 2.9195, 4.191939], [2.9195, 0.0, 2.095969], [0.0, 2.9195, 2.095969], [2.9195, 0.0, 6.287908], [0.0, 2.9195, 6.287908]]}, "structure_after_relaxing_A": {"symbols": ["O", "O", "O", "O", "O", "O", "O", "O", "O", "O", "O", "O", "Zr", "Sn", "Sn", "Zr", "Ba", "Ba", "Ba", "Ba"], "cell": [[5.839, 0.0, 0.0], [0.0, 5.839, 0.0], [-0.000142, 0.0, 8.377991]], "positions": [[1.468896, 1.468956, 8.377075], [4.370051, 1.469044, 0.000917], [1.468807, 4.369956, 8.377075], [4.369962, 4.370044, 0.000916], [0.001109, 7.2e-05, 2.104693], [2.91832, 2.919572, 2.084303], [1.45048, 1.450456, 4.189912], [4.388467, 1.450544, 4.188079], [1.450391, 4.388456, 4.189912], [4.388378, 4.388544, 4.188079], [5.837749, -7.2e-05, 6.273298], [2.920538, 2.919428, 6.293689], [0.0, -0.0, 0.0], [2.9195, 2.9195, 0.0], [-7.1e-05, -0.0, 4.188996], [2.919429, 2.9195, 4.188996], [2.919448, -4.6e-05, 2.094491], [-1.9e-05, 2.919454, 2.094505], [2.91941, 4.6e-05, 6.283501], [-0.000123, 2.919546, 6.283486]]}}, {"material": "SrZr₀.₇₅Hf₀.₂₅O₃", "is_an_ordered_model_of_an_alloy": true, "strains_along_the_cell_vectors_in_the_plane_percent": [0.6, 0.6], "principal_strains_in_the_plane_percent": [0.6, 0.6], "strain_along_the_growth_percent": -0.47, "mean_bonds_A": {"Zr–O": 2.104, "Hf–O": 2.091}, "mean_B_O_B_angles_degrees": {"in the plane": 157.4, "across the plane": 155.3}, "electronic_permittivity_r2scan": 4.2, "share_of_exact_exchange": 0.238, "orbitals_of_the_edges_r2scan": {"valence": {"O 2p": 0.988}, "conduction": {"O 2p": 0.02, "Zr 4d": 0.893, "Hf 5d": 0.083}}, "gap_eV": {"r²SCAN": 4.344, "HSE06": 5.37, "dielectric-dependent hybrid": 6.019, "that hybrid with spin–orbit coupling": 6.009}, "structure_before_relaxing_A": {"symbols": ["O", "O", "O", "O", "O", "O", "O", "O", "O", "O", "O", "O", "Zr", "Zr", "Zr", "Hf", "Sr", "Sr", "Sr", "Sr"], "cell": [[5.839, 0.0, 0.0], [0.0, 5.839, 0.0], [0.0, 0.0, 8.178444]], "positions": [[1.313775, 1.605725, -0.204463], [4.233275, 1.313775, 0.204463], [1.605725, 4.525225, -0.204463], [4.525225, 4.233275, 0.204463], [0.291947, 0.0, 2.044611], [2.627553, 2.9195, 2.044611], [1.313775, 1.605725, 4.293686], [4.233275, 1.313775, 3.884759], [1.605725, 4.525225, 4.293686], [4.525225, 4.233275, 3.884759], [-0.291947, 0.0, 6.133833], [3.211447, 2.9195, 6.133833], [0.0, 0.0, 0.0], [2.9195, 2.9195, 0.0], [0.0, 0.0, 4.089222], [2.9195, 2.9195, 4.089222], [2.9195, 0.0, 2.044611], [0.0, 2.9195, 2.044611], [2.9195, 0.0, 6.133833], [0.0, 2.9195, 6.133833]]}, "structure_after_relaxing_A": {"symbols": ["O", "O", "O", "O", "O", "O", "O", "O", "O", "O", "O", "O", "Zr", "Zr", "Zr", "Hf", "Sr", "Sr", "Sr", "Sr"], "cell": [[5.839, 0.0, 0.0], [0.0, 5.839, 0.0], [0.001237, -0.001292, 8.169289]], "positions": [[1.267444, 1.653466, 7.847183], [4.185887, 1.265295, 0.319594], [1.65435, 4.572413, 7.849695], [4.572793, 4.184242, 0.322105], [0.439067, 0.102955, 2.043588], [2.486007, 3.017771, 2.051096], [1.292635, 1.639982, 4.403367], [4.199196, 1.288955, 3.767632], [1.641041, 4.548754, 4.401656], [4.547602, 4.197727, 3.765922], [5.40117, -0.104247, 6.1257], [3.35423, 2.819937, 6.118192], [0.0, 0.0, 0.0], [2.9195, 2.9195, 0.0], [0.000619, -0.000646, 4.084644], [2.920119, 2.918854, 4.084644], [2.955361, -0.16128, 2.048304], [-0.034842, 2.75928, 2.047731], [2.884876, 0.159989, 6.120985], [0.036079, 3.078429, 6.121558]]}}], "superlattice": {"thicknesses_A": {"BaZr₀.₅Sn₀.₅O₃": 23.0, "SrZr₀.₇₅Hf₀.₂₅O₃": 26.6}, "atoms_held": [1, 3, 6, 8, 11, 14, 17, 20, 23, 26, 29, 31, 34, 36, 39, 42, 45, 48, 51, 53, 56, 59, 63, 66, 70, 73, 76, 79, 82, 85, 89, 92, 95, 98, 102, 105, 108, 111, 115, 118], "structure_before_relaxing_A": {"symbols": ["O", "O", "O", "O", "O", "O", "O", "O", "O", "O", "O", "O", "O", "O", "O", "O", "O", "O", "O", "O", "O", "O", "O", "O", "O", "O", "O", "O", "O", "O", "O", "O", "O", "Zr", "Zr", "Zr", "Sn", "Sn", "Sn", "Sn", "Sn", "Zr", "Zr", "Zr", "Ba", "Ba", "Ba", "Ba", "Ba", "Ba", "Ba", "Ba", "Ba", "Ba", "Ba", "O", "O", "O", "O", "O", "O", "O", "O", "O", "O", "O", "O", "O", "O", "O", "O", "O", "O", "O", "O", "O", "O", "O", "O", "O", "O", "O", "O", "O", "O", "O", "O", "O", "O", "O", "O", "O", "O", "O", "Zr", "Zr", "Zr", "Zr", "Zr", "Zr", "Zr", "Zr", "Zr", "Zr", "Hf", "Hf", "Hf", "Sr", "Sr", "Sr", "Sr", "Sr", "Sr", "Sr", "Sr", "Sr", "Sr", "Sr", "Sr", "Sr"], "cell": [[5.839, 0.0, 0.0], [0.0, 5.839, 0.0], [0.00363, -0.004199, 49.589664]], "positions": [[1.472668, 1.464757, 49.588748], [1.468896, 1.468956, 8.377075], [1.468754, 1.468956, 16.755066], [4.369909, 1.469044, 8.378908], [4.369767, 1.469044, 16.756899], [1.472579, 4.365757, 49.588748], [1.468807, 4.369956, 8.377075], [1.468665, 4.369956, 16.755066], [4.36982, 4.370044, 8.378907], [4.369678, 4.370044, 16.756898], [0.001109, 7.2e-05, 2.104693], [0.000967, 7.2e-05, 10.482684], [5.839825, 7.2e-05, 18.860675], [2.91832, 2.919572, 2.084303], [2.918178, 2.919572, 10.462294], [2.918036, 2.919572, 18.840285], [1.45048, 1.450456, 4.189912], [1.450338, 1.450456, 12.567903], [1.450196, 1.450456, 20.945894], [4.388467, 1.450544, 4.188079], [4.388325, 1.450544, 12.56607], [4.388183, 1.450544, 20.944061], [1.450391, 4.388456, 4.189912], [1.450249, 4.388456, 12.567903], [1.450107, 4.388456, 20.945894], [4.388378, 4.388544, 4.188079], [4.388236, 4.388544, 12.56607], [4.388094, 4.388544, 20.944061], [5.837749, -7.2e-05, 6.273298], [5.837607, -7.2e-05, 14.651289], [2.920538, 2.919428, 6.293689], [2.920396, 2.919428, 14.67168], [2.920254, 2.919428, 23.049671], [0.0, 0.0, -0.0], [5.838858, 0.0, 8.377991], [5.838716, 0.0, 16.755982], [2.919358, 2.9195, 8.377991], [2.919216, 2.9195, 16.755982], [5.838929, 0.0, 4.188996], [5.838787, 0.0, 12.566987], [5.838645, 0.0, 20.944978], [2.919429, 2.9195, 4.188996], [2.919287, 2.9195, 12.566987], [2.919145, 2.9195, 20.944978], [2.919448, -4.6e-05, 2.094491], [2.919306, -4.6e-05, 10.472482], [2.919164, -4.6e-05, 18.850473], [5.838981, 2.919454, 2.094505], [5.838839, 2.919454, 10.472496], [5.838697, 2.919454, 18.850487], [2.91941, 4.6e-05, 6.283501], [2.919268, 4.6e-05, 14.661492], [5.838877, 2.919546, 6.283486], [5.838735, 2.919546, 14.661477], [5.838593, 2.919546, 23.039468], [1.266126, 1.654435, 24.759692], [1.267363, 1.653143, 32.928981], [1.2686, 1.651851, 41.09827], [4.185806, 1.264972, 25.401392], [4.187043, 1.26368, 33.570681], [4.18828, 1.262388, 41.73997], [4.185887, 1.265295, 0.319594], [1.653032, 4.573382, 24.762204], [1.654269, 4.57209, 32.931493], [1.655506, 4.570798, 41.100782], [4.572712, 4.183919, 25.403903], [4.573949, 4.182627, 33.573192], [4.575186, 4.181335, 41.742481], [4.572793, 4.184242, 0.322105], [0.438986, 0.102632, 27.125386], [0.440223, 0.10134, 35.294675], [0.44146, 0.100048, 43.463964], [2.485926, 3.017448, 27.132894], [2.487163, 3.016156, 35.302183], [2.4884, 3.014864, 43.471472], [1.292554, 1.639659, 29.485165], [1.293791, 1.638367, 37.654454], [1.295028, 1.637075, 45.823743], [4.199115, 1.288632, 28.84943], [4.200352, 1.28734, 37.018719], [4.201589, 1.286048, 45.188008], [1.64096, 4.548431, 29.483454], [1.642197, 4.547139, 37.652743], [1.643434, 4.545847, 45.822032], [4.547521, 4.197404, 28.84772], [4.548758, 4.196112, 37.017009], [4.549995, 4.19482, 45.186298], [5.399852, 5.735722, 23.038209], [5.401089, 5.73443, 31.207498], [5.402326, 5.733138, 39.376787], [5.403563, 5.731846, 47.546076], [3.354149, 2.819614, 31.19999], [3.355386, 2.818322, 39.369279], [3.356623, 2.81703, 47.538568], [5.838919, -0.000323, 25.081798], [5.840156, -0.001615, 33.251087], [5.841393, -0.002907, 41.420376], [2.919419, 2.919177, 25.081798], [2.920656, 2.917885, 33.251087], [2.921893, 2.916593, 41.420376], [2.9195, 2.9195, 0.0], [5.839538, -0.000969, 29.166442], [5.840775, -0.002261, 37.335731], [5.842012, -0.003553, 45.50502], [2.920038, 2.918531, 29.166442], [2.921275, 2.917239, 37.335731], [2.922512, 2.915947, 45.50502], [2.95528, 5.677397, 27.130102], [2.956517, 5.676105, 35.299391], [2.957754, 5.674813, 43.46868], [5.804077, 2.758957, 27.129529], [5.805314, 2.757665, 35.298818], [5.806551, 2.756373, 43.468107], [2.883558, 0.160958, 23.033494], [2.884795, 0.159666, 31.202783], [2.886032, 0.158374, 39.372072], [2.887269, 0.157082, 47.541361], [0.035998, 3.078106, 31.203356], [0.037235, 3.076814, 39.372645], [0.038472, 3.075522, 47.541934]]}, "structure_after_relaxing_A": {"symbols": ["O", "O", "O", "O", "O", "O", "O", "O", "O", "O", "O", "O", "O", "O", "O", "O", "O", "O", "O", "O", "O", "O", "O", "O", "O", "O", "O", "O", "O", "O", "O", "O", "O", "Zr", "Zr", "Zr", "Sn", "Sn", "Sn", "Sn", "Sn", "Zr", "Zr", "Zr", "Ba", "Ba", "Ba", "Ba", "Ba", "Ba", "Ba", "Ba", "Ba", "Ba", "Ba", "O", "O", "O", "O", "O", "O", "O", "O", "O", "O", "O", "O", "O", "O", "O", "O", "O", "O", "O", "O", "O", "O", "O", "O", "O", "O", "O", "O", "O", "O", "O", "O", "O", "O", "O", "O", "O", "O", "O", "Zr", "Zr", "Zr", "Zr", "Zr", "Zr", "Zr", "Zr", "Zr", "Zr", "Hf", "Hf", "Hf", "Sr", "Sr", "Sr", "Sr", "Sr", "Sr", "Sr", "Sr", "Sr", "Sr", "Sr", "Sr", "Sr"], "cell": [[5.839, 0.0, 0.0], [0.0, 5.839, 0.0], [0.00363, -0.004199, 49.589664]], "positions": [[1.287582, 1.640474, 49.349629], [1.468896, 1.468956, 8.377075], [1.455677, 1.480318, 16.728905], [4.369909, 1.469044, 8.378908], [4.360986, 1.464964, 16.78521], [1.639057, 4.561683, 49.350358], [1.468807, 4.369956, 8.377075], [1.473714, 4.381578, 16.715762], [4.36982, 4.370044, 8.378907], [4.376067, 4.364186, 16.775766], [0.13324, 0.009851, 2.107482], [0.000967, 7.2e-05, 10.482684], [5.919554, -0.016594, 18.859771], [2.784114, 2.930514, 2.09548], [2.918178, 2.919572, 10.462294], [2.836664, 2.935205, 18.828], [1.483715, 1.416164, 4.256697], [1.450338, 1.450456, 12.567903], [1.495459, 1.406893, 21.040366], [4.414572, 1.470018, 4.144741], [4.388325, 1.450544, 12.56607], [4.420428, 1.491422, 20.810835], [1.422707, 4.353799, 4.256356], [1.450249, 4.388456, 12.567903], [1.439047, 4.38758, 21.067984], [4.367323, 4.407667, 4.143915], [4.388236, 4.388544, 12.56607], [4.341717, 4.437167, 20.86956], [5.803186, -0.001333, 6.275739], [5.837607, -7.2e-05, 14.651289], [2.950004, 2.918936, 6.303078], [2.920396, 2.919428, 14.67168], [3.106506, 2.81601, 23.009527], [-0.02287, 0.026842, -0.014262], [5.838858, -0.0, 8.377991], [5.84594, 0.000578, 16.753106], [2.919358, 2.9195, 8.377991], [2.911837, 2.923087, 16.751883], [5.848057, -0.004721, 4.192334], [5.838787, 0.0, 12.566987], [5.829828, 0.010245, 20.942807], [2.90804, 2.914572, 4.200174], [2.919287, 2.9195, 12.566987], [2.93208, 2.929772, 20.935489], [2.926545, -0.014381, 2.130216], [2.919306, -4.6e-05, 10.472482], [2.920917, 0.008941, 18.844664], [5.834535, 2.905567, 2.130075], [5.838839, 2.919454, 10.472496], [5.833414, 2.925363, 18.832354], [2.92214, -0.003467, 6.293468], [2.919268, 4.6e-05, 14.661492], [5.837269, 2.916447, 6.293133], [5.838735, 2.919546, 14.661477], [5.84836, 2.945527, 22.983669], [1.260009, 1.670614, 24.947563], [1.267363, 1.653143, 32.928981], [1.270115, 1.652144, 41.091916], [4.196404, 1.25775, 25.32981], [4.187043, 1.26368, 33.570681], [4.189373, 1.266023, 41.737292], [4.178502, 1.269081, 0.147267], [1.732682, 4.632421, 24.801032], [1.654269, 4.57209, 32.931493], [1.653626, 4.571324, 41.093942], [4.605469, 4.164291, 25.338088], [4.573949, 4.182627, 33.573192], [4.573833, 4.184977, 41.740029], [4.580245, 4.186107, 0.148003], [0.407551, 0.044186, 27.130205], [0.440223, 0.10134, 35.294675], [0.443268, 0.107177, 43.454413], [2.520262, 3.051566, 27.144692], [2.487163, 3.016156, 35.302183], [2.485466, 3.022415, 43.459446], [1.291702, 1.640376, 29.46211], [1.293791, 1.638367, 37.654454], [1.27639, 1.661475, 45.800199], [4.197425, 1.281492, 28.843109], [4.200352, 1.28734, 37.018719], [4.190151, 1.282053, 45.192453], [1.645938, 4.547039, 29.498351], [1.642197, 4.547139, 37.652743], [1.659841, 4.570048, 45.798662], [4.562344, 4.1827, 28.874685], [4.548758, 4.196112, 37.017009], [4.559402, 4.19152, 45.192484], [5.574268, 5.861376, 23.000343], [5.400068, 5.740187, 31.210997], [5.402326, 5.733138, 39.376787], [5.459667, 5.75444, 47.533165], [3.356506, 2.808084, 31.204417], [3.355386, 2.818322, 39.369279], [3.305899, 2.834831, 47.516001], [5.875943, -0.023461, 25.083925], [5.840156, -0.001615, 33.251087], [5.841393, -0.001203, 41.414869], [2.91453, 2.906405, 25.103592], [2.920656, 2.917885, 33.251087], [2.921745, 2.918453, 41.413848], [2.939837, 2.94746, -0.029477], [5.837293, -0.007571, 29.17244], [5.840775, -0.002261, 37.335731], [5.850717, 0.000377, 45.490472], [2.929734, 2.922221, 29.175815], [2.921275, 2.917239, 37.335731], [2.912102, 2.919868, 45.486386], [2.950834, 5.688279, 27.103394], [2.956517, 5.676105, 35.299391], [2.958767, 5.675868, 43.464066], [5.824698, 2.753627, 27.134817], [5.805314, 2.757665, 35.298818], [5.804594, 2.756808, 43.464012], [2.94317, 0.072696, 22.947368], [2.885497, 0.16076, 31.204379], [2.886032, 0.158374, 39.372072], [2.90731, 0.154777, 47.546147], [0.039015, 3.076385, 31.20076], [0.037235, 3.076814, 39.372645], [0.015703, 3.07189, 47.547824]]}}, "run_times": ["r²SCAN relaxation of a strained layer in the DFT code, 4 runs (20 atoms): 23 to 69 s each on 16 vCPUs (AMD EPYC, Intel Xeon).", "r²SCAN bands and permittivity of a strained layer in the DFT code, 2 runs (20 atoms): 114 to 286 s each on 16 vCPUs (Intel Xeon).", "r²SCAN, HSE06, dielectric-dependent hybrid and spin–orbit levels of a strained layer in the DFT code, 2 runs (20 atoms): 168 to 343 s each on 16 vCPUs (AMD EPYC, Intel Xeon).", "r²SCAN relaxation of the superlattice (120 atoms): 284 s on 16 vCPUs (Intel Xeon)."]}